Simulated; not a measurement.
{"formula": "CsDy2Ag3Te5", "space_group": "Cmcm", "property": "electric field gradients and quadrupole couplings", "method": {"name": "r²SCAN+rVV10", "program": "our DFT code", "known_error": "In our tests on 74 crystals, 83 quadrupole couplings of various elements lay typically 10% from the measured ones, and within 25% four times in five, though small ones can be far off."}, "notes": ["The gradients are for atoms at rest. Vzz is the tensor's principal value of largest size. A coupling is the size of eQVzz/h, for the isotope's tabulated quadrupole moment Q (Stone, IAEA, INDC(NDS)-0833, 2021). A site's number counts its element's sites in the structure's order.", "Spin–orbit coupling is left out, which can move the gradients at and beside Te. In our tests it moved some heavy elements' by next to nothing, and Bi's in Bi₂Se₃ by over half.", "Any hyperfine field from the 4f moments of Dy is left out.", "The remaining notes are on the crystal's structure and ground state.", "Dy is calculated as trivalent, with its 4f electrons held in the core, so their moment and levels are left out. Its PAW file is pslibrary's, regenerated with an added f projector that was set by agreement with VASP.", "r²SCAN+rVV10 puts Cu's and Ag's filled d levels too high, so such a compound's gap is typically 0.6 to 1.1 eV too narrow, and can close.", "With spin–orbit coupling a gap in r²SCAN+rVV10 is usually too narrow, so it needn't be nearer the real one than the gap without.", "The ground state's values with spin–orbit coupling are our DFT code's without it, plus the changes that VASP finds in r²SCAN, since our DFT code can't add it with our PAW files that hold 4f electrons in the core."], "caution": "Some of these results are doubtful; see the notes after them.", "structure": {"cell": {"a": 4.521, "b": 16.207, "c": 18.476}, "sites": [["Cs", "4c", 0, 0.0567, 0.25], ["Ag", "4c", 0, 0.3405, 0.25], ["Ag", "8f", 0, 0.4179, 0.5334], ["Dy", "8f", 0, 0.1925, 0.5943], ["Te", "4c", 0, 0.7432, 0.25], ["Te", "8f", 0, 0.1765, 0.0715], ["Te", "8f", 0, 0.4356, 0.1193]], "relaxed_in": "r²SCAN+rVV10", "starting_structure": "a measured one from the Crystallography Open Database"}, "values": {"sites": {"Cs": {"Vzz_1e21_V_per_m2": 4.08, "asymmetry": 0.32, "Vzz_axis": "along a", "isotope": "133Cs", "quadrupole_coupling_size_MHz": 0.338, "highest_NQR_line_MHz": 0.072}, "Ag1": {"Vzz_1e21_V_per_m2": -6.35, "asymmetry": 0.48}, "Ag2": {"Vzz_1e21_V_per_m2": 0.24, "asymmetry": 0.06}, "Dy": {"Vzz_1e21_V_per_m2": null}, "Te1": {"Vzz_1e21_V_per_m2": 9.34, "asymmetry": 0.95}, "Te2": {"Vzz_1e21_V_per_m2": -16.9, "asymmetry": 0.56}, "Te3": {"Vzz_1e21_V_per_m2": 26.4, "asymmetry": 0.24}}}, "ground_state": {"method": "r²SCAN+rVV10", "program": "our DFT code", "energy_above_hull_meV_per_atom": 0, "magnetic_order_without_4f_moments": "none"}, "notes_on_the_results": {"notes": ["In 10²¹ V/m², Vzz comes out as −4.97 (asymmetry 0.34) at Dy. That isn't given as a value, since the 4f electrons are frozen as a round shell, which leaves out their own gradient.", "Where the asymmetry is near 1, Vzz's sign and axis say little.", "The remaining notes are on the crystal's structure and ground state.", "The ground state's band edges weren't searched for again with spin–orbit coupling, so its gap with that may be too wide."]}, "run_times": {"this_property": ["Our DFT code, r²SCAN+rVV10 single point with electric field gradients (22 atoms, 54 k-points): 28 s on 16 vCPUs (AMD EPYC)."]}}